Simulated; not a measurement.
{"formula": "MgHf3Pd4", "space_group": "P4/mmm", "property": "relaxed structure and formation energy", "method": {"name": "r²SCAN", "program": "dft", "known_error": "On alloys and other crystals with few anions or none in our tests, it missed measured formation enthalpies by 0.05 eV per atom and volumes by 1.5% on average. Its competing phases and elements may have used any of our builds. Put on one zero, their energies agreed within 0.13 meV per atom in nine of ten, but about one magnetic run in fifty ended in another state."}, "notes": ["A learned potential took the relaxation's first steps, and DFT finished it. No distortion of lower symmetry was looked for, except any that an order of spins or orbitals brings, so the crystal may be unstable against one.", "The values with spin–orbit coupling rest on a further run, with no atom moved. All the others leave it out.", "The hull is built from a list of measured and predicted phases of these elements, in the same method. Most of those were relaxed by a learned potential and then loosely by DFT, which in a few left the potential's cell as it was.", "In our tests the cohesive energies of 22 transition metals missed by 0.4 eV per atom on average, and a compound carries its elements' errors in proportion.", "The states at the Fermi level are averaged over about 0.1 eV.", "A label such as Hf1 counts that element's sites, in the structure's order.", "The formation energy is relative to hcp Mg, hcp Hf and fcc Pd (ferromagnetic in r²SCAN, unlike the real metal; the moments lower that metal by about 10 meV per Pd atom).", "Our list of phases has no other structure of this formula, so none was compared."], "structure": {"cell": {"a": 4.686, "c": 6.457}, "sites": [["Mg", "1a", 0, 0, 0], ["Hf", "1b", 0, 0, 0.5], ["Hf", "1c", 0.5, 0.5, 0], ["Hf", "1d", 0.5, 0.5, 0.5], ["Pd", "4i", 0, 0.5, 0.2549]], "relaxed_in": "r²SCAN", "before_relaxation": {"source": "a calculated one from the Alexandria database", "space_group": "P4/mmm", "cell": {"a": 4.788, "c": 6.264}, "sites": [["Mg", "1a", 0, 0, 0], ["Hf", "1b", 0, 0, 0.5], ["Hf", "1c", 0.5, 0.5, 0], ["Hf", "1d", 0.5, 0.5, 0.5], ["Pd", "4i", 0, 0.5, 0.2548]]}}, "values": {"formation_energy_eV_per_atom": -0.639, "energy_above_hull_meV_per_atom": 58, "cohesive_energy_eV_per_atom": 5.29, "band_gap_eV": 0.0, "states_at_fermi_level_per_eV_per_atom": 0.74, "unenhanced_sommerfeld_coefficient_mJ_per_K2_per_mol_of_atoms": 1.74, "density_g_per_cm3": 11.54, "volume_Å3_per_atom": 17.72, "magnetic_order": "none", "formation_energy_with_spin_orbit_eV_per_atom": -0.642, "band_gap_with_spin_orbit_eV": 0.0, "states_at_fermi_level_with_spin_orbit_per_eV_per_atom": 0.72, "dimensions_of_bonding": 3, "is_polar": false, "nearest_neighbours_Å": {"Hf–Pd": 2.83, "Mg–Pd": 2.86}, "neighbours": {"Mg": "8 Pd at 2.86 Å and 6 Hf (2 at 3.23 and 4 at 3.31 Å)", "Hf1": "8 Pd at 2.83 Å, 2 Mg at 3.23 Å and 4 Hf at 3.31 Å", "Hf2": "8 Pd at 2.86 Å, 2 Hf at 3.23 Å and 4 Mg at 3.31 Å", "Hf3": "8 Pd at 2.83 Å and 6 Hf (2 at 3.23 and 4 at 3.31 Å)", "Pd": "6 Hf (4 at 2.83 and 2 at 2.86 Å), 2 Mg at 2.86 Å and 6 Pd (1 at 3.16, 1 at 3.29 and 4 at 3.31 Å)"}, "lowest_mixture_of_other_formulas": [{"formula": "HfPd", "space_group": "Cmcm", "share_of_atoms": 0.625, "formation_energy_eV_per_atom": -0.684, "structure_is_from": "the Materials Project"}, {"formula": "Mg2HfPd3", "space_group": "Cmmm", "share_of_atoms": 0.375, "formation_energy_eV_per_atom": -0.72, "structure_is_by_analogy": true}], "energy_above_that_mixture_meV_per_atom": 58}, "notes_on_the_results": {"notes": ["No lower state came from starting with parallel or opposed spins."]}, "run_times": {"relaxation_and_ground_state": ["The learned potential PET-MAD, first guess at the structure, which DFT may not use (8 atoms): 17 s on 4 vCPUs (AMD EPYC).", "r²SCAN single point, 12 runs: from 6 s (8 atoms, 216 k-points, light settings) to 63 s (16 atoms, 128 k-points, spin-polarised, light settings) on 4 vCPUs (AMD EPYC), summing to 4.9 min.", "r²SCAN relaxation (8 atoms, 256 k-points, 6 steps): 20 s on 4 vCPUs (AMD EPYC).", "r²SCAN relaxation (8 atoms, 640 k-points, 6 steps): 13 s on 16 vCPUs (AMD EPYC).", "r²SCAN single point with band energies (8 atoms, 294 k-points, bands at 157 k-points): 14 s on 4 vCPUs (AMD EPYC).", "r²SCAN single point with density of states (8 atoms, 180 k-points, 1,440-point k-mesh for the density of states): 10 s on 4 vCPUs (AMD EPYC).", "r²SCAN+SOC single point with density of states (8 atoms, 180 k-points, 1,440-point k-mesh for the density of states): 26 s on 16 vCPUs (AMD EPYC).", "Together these used 34 vCPU-minutes."]}}